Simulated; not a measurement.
{"formula": "Cd2TeSe", "space_group": "R3m", "property": "a calculation that gave no result", "of": {"calculation": "a switching path"}, "method": {"name": "a switching path, for the crystal as relaxed in r²SCAN+rVV10", "program": "The DFT code for the ground state"}, "notes": ["The remaining notes are on the crystal's structure and ground state.", "Without spin–orbit coupling, a narrow gap in r²SCAN+rVV10 of a compound of Sb, Te, Hg or Tl can be too wide as well as too narrow.", "With spin–orbit coupling a gap in r²SCAN+rVV10 is usually too narrow, so it needn't be nearer the real one than the gap without."], "structure": {"cell": {"a": 4.462, "c": 21.862}, "sites": [["Cd", "3a", 0, 0, 0], ["Cd", "3a", 0, 0, 0.4894], ["Te", "3a", 0, 0, 0.6184], ["Se", "3a", 0, 0, 0.1207]], "relaxed_in": "r²SCAN+rVV10", "starting_structure": "a calculated one from the Alexandria database"}, "ground_state": {"method": "r²SCAN+rVV10", "program": "dft", "energy_above_hull_meV_per_atom": 19, "magnetic_order": "none"}, "notes_on_the_results": {"notes": ["The polarisation would be the change from a reference, a non-polar structure halfway to the reversed crystal, and each one that DFT was given couldn't be relaxed, or changed too far as it relaxed. The search found only far references, which take a large shear, or a shift of over 1.2 Å for some atom or 0.56 Å as a root mean square. A real crystal may well not switch by so long a route."]}, "run_times": {"this_calculation": ["The learned potential PET-OMat, screening of polarisation-switching paths (4 atoms, 2 paths): 11 s on 4 vCPUs (Intel Xeon).", "r²SCAN+rVV10 relaxation, 2 runs (4 atoms, 13 steps): 30 s (192 k-points) and 33 s (160 k-points) on 4 vCPUs (AMD EPYC).", "r²SCAN+rVV10 relaxation, 4 runs (4 atoms): from 13 s (405 k-points, 5 steps) to 27 s (2,048 k-points, 5 steps) on 16 vCPUs (AMD EPYC), summing to 74 s.", "Together these used 25 vCPU-minutes."]}}